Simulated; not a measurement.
{"formula": "Fe2Pd3Ag", "space_group": "P4/mmm", "property": "magnetocrystalline anisotropy and orbital moments", "method": {"name": "r²SCAN with spin–orbit coupling, in the projected form, by second variation, summed by tetrahedra", "program": "dft", "known_error": "On 20 ferromagnetic metals in our tests, given their measured structures and orders, it had the measured easy direction for 16 and the anisotropy constant within a factor of two for 10, but another order can reverse its sign. r²SCAN has no unique form for spins that can tilt. On 60 random magnets with small cells, in the DFT code but with smearing, older PAW data and coarser k-meshes, the spin–orbit part in its multicollinear form, which we trust less, differed from the projected form's by a median of 21%, and had the other sign for 6. In the projected form, second variation came within 10% of self-consistent runs for 56 of the 58 of those that had both."}, "notes": ["The anisotropy is for 0 K, and includes the dipolar energy. We haven't tested the orbital moments against measurements.", "An element's sites are numbered as they come in the structure.", "The remaining notes are on the crystal's structure and ground state.", "r²SCAN puts the magnetic metals Cr, Fe and Co too low in energy beside many of their compounds, so one that has been made can seem unstable, most of all where that element is among its competing phases.", "r²SCAN can give a metal moments that are too large, or that the real one lacks, and can choose the wrong order."], "caution": "Some of these results are doubtful; see the notes after them.", "values": {"anisotropy_constant_MJ_per_m3": -0.5, "anisotropy_energy_meV_per_magnetic_atom": -0.14, "easy_plane_at_right_angles_to": "c", "direction_is_clear_of_the_k_point_error": true, "field_that_turns_it_out_of_the_plane_T": 1.3, "spin_magnetisation_T": 0.99, "orbital_moments_μB": {"spins along c": {"Fe": 0.067, "Pd1": 0.035, "Pd2": 0.026}, "spins along a": {"Fe": 0.056, "Pd1": 0.035, "Pd2": 0.03}}}, "structure": {"cell": {"a": 2.768, "c": 11.35}, "sites": [["Fe", "2g", 0, 0, 0.1605], ["Pd", "1c", 0.5, 0.5, 0], ["Pd", "2h", 0.5, 0.5, 0.3148], ["Ag", "1b", 0, 0, 0.5]], "relaxed_in": "r²SCAN", "starting_structure": "a calculated one from the Alexandria database"}, "ground_state": {"method": "r²SCAN", "program": "dft", "energy_above_hull_meV_per_atom": 15, "magnetic_order": "ferromagnetic"}, "notes_on_the_results": {"notes": ["Spin–orbit coupling is added to the collinear state by second variation. In r²SCAN the spin moments within atomic spheres are Fe 3.35, Pd1 0.40, Pd2 0.27 μB. The magnetic atoms are taken to be those of Fe.", "The spins lie in the plane at right angles to c. Along c they cost 0.136 meV per magnetic atom more, so K = −0.50 MJ/m³, to within about 0.04 from the k-points and how they are summed.", "In meV per magnetic atom, the energy along a less that along c is made of −0.038 from spin–orbit coupling in second variation with smearing, −0.008 from removing the smearing and −0.090 from the dipolar fields between the atoms (without a sample's shape). Half the change in each element's spin–orbit energy is Fe +0.068, Pd −0.119, Ag +0.009. That splits what two elements cause together equally between them, and would add up to the first part if second order were exact.", "Orbital moments are means over a site's atoms, projected on orthogonalised (Löwdin) atomic orbitals, in second variation, and positive where parallel to the atom's spin.", "As a magnet it has no easy axis, and so no magnetic hardness.", "The elements' parts nearly cancel, so second variation may be far off a self-consistent result.", "The dipolar part is summed over the spin density of the run without spin–orbit coupling. It leaves out each atom's field on itself, taking an atom to be all the points that lie nearest to it. With touching spheres as the atoms, it would be −0.088 meV per magnetic atom, in place of −0.090.", "In its projected form, r²SCAN sees the spin density only along the direction that is being tested, so a tilt of the spins away from that direction has no exchange field.", "The finest k-mesh has 5,184 points. The directions' energies are summed on it by tetrahedra, which have no smearing but converge more slowly with the k-mesh. The density, the spin and orbital moments and the elements' shares have a Gaussian smearing of 0.1 eV. The PAW data and the cutoff, of 561 eV, are the defaults of the DFT code."]}, "run_times": {"this_property": ["r²SCAN single point (6 atoms, 648 k-points, spin-polarised): 41 s on 4 vCPUs (Intel Xeon).", "NumPy and SciPy, dipolar sum over the spin density: 4 s on 4 vCPUs (Intel Xeon).", "r²SCAN single point with force-theorem magnetic anisotropy, continued from the converged state (6 atoms, 648 k-points, 5,184-point k-mesh for the non-self-consistent bands, spin-polarised): 4.6 min on 4 vCPUs (Intel Xeon).", "Together these used 21 vCPU-minutes."]}}